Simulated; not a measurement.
{"formula": "CsYTiSe4", "space_group": "P2_1/m", "property": "spin–orbit splittings at the band edges", "method": {"name": "r²SCAN with spin–orbit coupling", "program": "dft", "known_error": "In our tests on 11 semiconductors with no atom heavier than tellurium, r²SCAN's split-off energies were typically 5% under the measured ones (in Carrier and Wei, arXiv:cond-mat/0403409), while its gaps are usually too narrow, and its spin splittings have had only one test against measurement (Sakano et al., arXiv:1205.3005)."}, "notes": ["The bands, and so the gap, were made self-consistent with spin–orbit coupling, with no atom moved.", "The crystal has an inversion, which with time reversal keeps every level twofold, so no band's spins are split.", "Coordinates of k are in the reciprocal axes of the conventional cell.", "The remaining notes are on the crystal's structure and ground state.", "The gap in r²SCAN+rVV10 is typically 20 to 30% too narrow, by our tests."], "values": {"r²SCAN_gap_without_the_coupling_eV": 1.95, "r²SCAN_gap_with_the_coupling_eV": 1.94, "valence_top_at": "near k = (0.46, 0, 0.08)", "conduction_bottom_at": "zone-boundary point k = (0, 0, 0.5)", "valence_spin_splitting_meV": 0, "valence_spin_splitting_coefficient_α_eV_Å": 0, "conduction_spin_splitting_meV": 0, "conduction_spin_splitting_coefficient_α_eV_Å": 0}, "structure": {"cell": {"a": 6.749, "b": 7.034, "c": 9.751, "beta": 109.64}, "sites": [["Cs", "2e", 0.2471, 0.25, 0.4431], ["Y", "2e", 0.2841, 0.25, 0.9557], ["Ti", "2e", 0.7247, 0.25, 0.8358], ["Se", "2e", 0.9285, 0.25, 0.6814], ["Se", "2e", 0.9479, 0.25, 0.0768], ["Se", "4f", 0.4798, 0.5075, 0.801]], "relaxed_in": "r²SCAN+rVV10", "starting_structure": "a calculated one from the Alexandria database"}, "ground_state": {"method": "r²SCAN+rVV10", "program": "dft", "energy_above_hull_meV_per_atom": 42, "magnetic_order": "none"}, "notes_on_the_results": {"notes": ["Without the coupling, neither edge is a threefold level that lies clear of the other bands, so no split-off energy is given."]}, "run_times": {"this_property": ["r²SCAN single point, 2 runs (14 atoms): 14 s (24 k-points) and 49 s (90 k-points) on 4 vCPUs (Intel Xeon).", "r²SCAN single point with band energies, 2 runs (14 atoms, 24 k-points): 25 s (bands at 72 k-points) and 42 s (bands at 40 k-points) on 16 vCPUs (Intel Xeon).", "r²SCAN single point with band energies (14 atoms, 24 k-points, bands at 20 k-points): 26 s on 4 vCPUs (Intel Xeon).", "r²SCAN+SOC single point with band energies (14 atoms, 24 k-points, with a search for the band edges over many further k-points): 33 s on 16 vCPUs (Intel Xeon).", "Together these used 33 vCPU-minutes."]}}